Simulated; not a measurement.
{"formula": "AsIF3", "space_group": "Pc", "property": "electric field gradients and quadrupole couplings", "method": {"name": "r²SCAN+rVV10", "program": "dft", "known_error": "In our tests on 74 crystals, 83 quadrupole couplings of various elements lay typically 10% from the measured ones, and within 25% four times in five, though small ones can be far off."}, "notes": ["The gradients are for atoms at rest. Vzz is the tensor's principal value of largest size. A coupling is the size of eQVzz/h, for the isotope's tabulated quadrupole moment Q (Stone, IAEA, INDC(NDS)-0833, 2021). A site's number counts its element's sites in the structure's order.", "Spin–orbit coupling is left out, which can move the gradients at and beside I. In our tests it moved some heavy elements' by next to nothing, and Bi's in Bi₂Se₃ by over half."], "caution": "Some of these results are doubtful; see the notes after them.", "structure": {"cell": {"a": 4.672, "b": 10.008, "c": 5.803, "beta": 128.65}, "sites": [["As", "2a", 0, 0.161, 0], ["I", "2a", 0.0054, 0.5242, -0.0177], ["F", "2a", 0.3483, 0.1911, -0.0241], ["F", "2a", 0.6498, 0.1924, 0.6265], ["F", "2a", 0.9978, -0.0099, 0.95]], "relaxed_in": "r²SCAN+rVV10", "starting_structure": "a calculated one from the Alexandria database"}, "values": {"sites": {"As": {"Vzz_1e21_V_per_m2": -27.2, "asymmetry": 0.05, "isotope": "75As", "quadrupole_coupling_size_MHz": 205, "highest_NQR_line_MHz": 102}, "I": {"Vzz_1e21_V_per_m2": 94.2, "asymmetry": 0.33, "Vzz_axis": "along c (towards a neighbouring I)", "isotope": "127I", "quadrupole_coupling_size_MHz": 1568, "highest_NQR_line_MHz": 461}, "F1": {"Vzz_1e21_V_per_m2": 16.1, "asymmetry": 0.11}, "F2": {"Vzz_1e21_V_per_m2": 16.0, "asymmetry": 0.11}, "F3": {"Vzz_1e21_V_per_m2": 16.0, "asymmetry": 0.11}}}, "ground_state": {"method": "r²SCAN+rVV10", "program": "dft", "energy_above_hull_meV_per_atom": 45, "magnetic_order": "none"}, "notes_on_the_results": {"notes": ["By Löwdin's projections, I's p orbital along the axis of Vzz holds 1.25 electrons, and the two across it 1.85 each on average. These counts move charge from anions to cations, so they compare only between sites with like neighbours, and to about 0.03 electron. In our tests such counts followed large changes of a gradient, but not always those of about 10%.", "At As, F1, F2 and F3, a coarser mesh of k-points may change the gradient by up to a quarter, or by 0.04 × 10²¹ V/m² where it is small.", "The remaining notes are on the crystal's structure and ground state.", "The crystal's relaxation moved far from the starting structure.", "The crystal's structure is within 0.1 Å of space group Aem2.", "In our runs, under 1% of the halogen-rich crystals that began from a measured structure were metals without moments. So the real crystal may distort, split its valences or take moments, and have a gap, though HSE06 seldom opened one in such a metal's own structure."]}, "run_times": {"this_property": ["r²SCAN+rVV10 single point with electric field gradients, 2 runs (10 atoms): 34 s (960 k-points) and 83 s (1,800 k-points) on 16 vCPUs (Intel Xeon).", "r²SCAN+rVV10 single point (10 atoms, 480 k-points): 33 s on 16 vCPUs (Intel Xeon).", "Together these used 40 vCPU-minutes."]}}